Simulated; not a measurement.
{"formula": "Ba2GaAsO", "space_group": "P2_1/m", "property": "lattice thermal conductivity", "of": {"temperature_K": 300}, "method": {"name": "the phonons' Boltzmann equation with three-phonon, four-phonon and isotope scattering, and wave-like tunnelling between branches, on forces from r²SCAN+rVV10", "program": "The DFT code, phono3py 4.13 and FourPhonon 1.3, with our own scripts for the force constants", "known_error": "In our test of r²SCAN near 300 K on 44 crystals that are bonded in three dimensions, it lay typically 13% above single crystals' measured values and 50% above polycrystals', and one in ten was off by a factor of 2."}, "notes": ["The crystal is taken as perfectly ordered, and any mixing of its elements on one kind of site, as in a solid solution, would usually lower the conductivity, and greatly if their masses differ widely.", "The conductivity is a mean over directions, for the perfect lattice as it is at 0 K, whether or not that survives to this temperature.", "The force constants were fitted to the forces in 142 randomly displaced supercells, without the long-range forces of Born charges, for which the crystal's gap in r²SCAN+rVV10 is too narrow.", "The strongest bonds set the cubic forces' share, which says little of a loosely held atom.", "The carriers' medians are weighted by the heat that each mode carries, and that of the free path needn't be the product of the other two. These medians follow whichever modes still carry the heat, so more scattering can raise them.", "Branches are counted from the lowest at each wavevector.", "The phonons' mesh has 945 wavevectors, and a listed mode's share of the heat is that of all its equivalent wavevectors together. The modes nearest Γ also stand for the longer waves that the mesh misses, so their shares, and those of the lowest frequencies, depend on the mesh.", "Tunnelling between branches is in the conductivity, and is left out of the shares of the heat and of the medians.", "An element's sites are numbered in the order in which the structure lists them.", "Wavevectors q are in the reciprocal axes of the conventional cell."], "caution": "The crystal's structure or ground state is in some doubt; see the notes after the results.", "structure": {"cell": {"a": 6.519, "b": 4.44, "c": 9.445, "beta": 100.71}, "sites": [["Ba", "2e", 0.1923, 0.25, 0.401], ["Ba", "2e", 0.6995, 0.25, 0.9379], ["Ga", "2e", 0.6692, 0.25, 0.3177], ["As", "2e", 0.1481, 0.25, 0.7795], ["O", "2e", 0.4045, 0.25, 0.1934]], "relaxed_in": "r²SCAN+rVV10", "starting_structure": "a calculated one from the Alexandria database"}, "values": {"conductivity_W_per_m_K": 1.6, "conductivity_by_axis_W_per_m_K": {"a": 1.4, "b": 2.0, "c": 1.3}, "principal_conductivities_W_per_m_K": [1.2, 1.6, 2.0], "isotopically_pure_conductivity_W_per_m_K": 1.6, "conductivity_in_100_nm_grains_W_per_m_K": 1.3, "conductivity_by_axis_within_one_100_nm_grain_W_per_m_K": {"a": 1.1, "b": 1.6, "c": 1.0}, "frequency_below_which_heat_is_carried_in_100_nm_grains_cm-1": {"50%": 49, "90%": 124}, "percent_of_heat_by_the_lowest_three_branches_in_100_nm_grains": 50, "lattice_thermal_diffusivity_mm2_per_s": 1.1, "isochoric_heat_capacity_MJ_per_m3_K": 1.45, "heat_carriers": {"median_free_path_nm": 13, "median_speed_km_per_s": 1.8, "median_lifetime_ps": 6.3, "percent_of_heat_capacity_that_carries_half_the_heat": 1.6}, "frequency_below_which_heat_is_carried_cm-1": {"50%": 39, "90%": 109}, "percent_of_heat_by_frequency_cm-1": {"0 to 20": 23, "20 to 40": 27, "40 to 60": 18, "60 to 80": 11, "80 to 100": 8, "100 to 120": 4, "120 to 140": 2, "140 to 160": 1, "160 to 180": 0, "over 180": 5}, "percent_of_heat_by_branch": {"1": 21, "2": 21, "3": 17, "4": 8, "5": 4, "6": 3, "7 to 30": 25}, "modes_that_carry_the_most_heat": [{"branch": 3, "at": "q = (0, 1/15, 0)", "equivalent_wavevectors": 2, "frequency_cm-1": 19, "speed_km_per_s": 3.7, "lifetime_ps": 42, "percent_of_heat": 2.2}, {"branch": 3, "at": "q = (0, 0, 1/7)", "equivalent_wavevectors": 2, "frequency_cm-1": 20, "speed_km_per_s": 3.9, "lifetime_ps": 36, "percent_of_heat": 2.2}, {"branch": 2, "at": "q = (0, 1/15, 1/7)", "equivalent_wavevectors": 4, "frequency_cm-1": 13, "speed_km_per_s": 1.8, "lifetime_ps": 87, "percent_of_heat": 2.0}, {"branch": 3, "at": "q = (1/9, 1/15, 0)", "equivalent_wavevectors": 4, "frequency_cm-1": 29, "speed_km_per_s": 3.7, "lifetime_ps": 19, "percent_of_heat": 1.9}, {"branch": 2, "at": "q = (1/9, 0, 0)", "equivalent_wavevectors": 2, "frequency_cm-1": 13, "speed_km_per_s": 2.3, "lifetime_ps": 69, "percent_of_heat": 1.7}, {"branch": 1, "at": "q = (0, 1/15, 0)", "equivalent_wavevectors": 2, "frequency_cm-1": 10, "speed_km_per_s": 1.9, "lifetime_ps": 110, "percent_of_heat": 1.7}, {"branch": 2, "at": "q = (1/9, 0, −1/7)", "equivalent_wavevectors": 2, "frequency_cm-1": 14, "speed_km_per_s": 2.0, "lifetime_ps": 91, "percent_of_heat": 1.6}, {"branch": 3, "at": "q = (1/9, 0, 0)", "equivalent_wavevectors": 2, "frequency_cm-1": 21, "speed_km_per_s": 3.4, "lifetime_ps": 26, "percent_of_heat": 1.4}], "heat_capacity_weighted_anharmonic_linewidth_percent_of_frequency": 2.7, "cubic_forces_at_classical_thermal_displacements_percent_of_harmonic": 21, "four_phonon_percent_of_heat_carrying_phonons_scattering": 12, "tunnelling_percent_of_conductivity": 8}, "ground_state": {"method": "r²SCAN+rVV10", "program": "dft", "energy_above_hull_meV_per_atom": 67, "magnetic_order": "none"}, "notes_on_the_results": {"notes": ["The direction of the lowest principal value lies 35° from c.", "The conductivity would be 14% higher without four-phonon scattering, and 2% lower in the relaxation-time approximation.", "Our own correction for the longest sound waves, which phono3py's mesh samples poorly, gives 10% of the conductivity.", "The grains' walls are taken to scatter every phonon. The conductivity in grains includes 0.12 W/(m K) of tunnelling, which was calculated again with the walls' scattering added to the modes' widths. The values by axis within one grain include tunnelling.", "Tunnelling isn't calculated again for the mean values without four-phonon scattering and with one isotope of each element, but is held at 0.12 W/(m K).", "By the fitted force constants, the lowest optical mode at Γ is 40 cm⁻¹, moving the atoms mostly along a, with 88% of its kinetic energy on Ba (66% on Ba2 and 22% on Ba1); and the lowest mode of the waves that double the cell, at q = (0, 0, 1/2), is 16 cm⁻¹, moving the atoms mostly along a, with 56% of its kinetic energy on Ba (51% on Ba1), 19% on As and 18% on Ga. Under 40 cm⁻¹ the fit can be off by tens of cm⁻¹, and can hide a weak instability. A mode can be low because its atoms are heavy, so these shares needn't show which atom is held most loosely.", "A separate calculation of its harmonic spectrum, by frozen waves, found no imaginary mode at its own wavevectors.", "The remaining notes are on the crystal's structure and ground state.", "In r²SCAN+rVV10, a gap as narrow as this crystal's is often half the real one, or less."]}, "run_times": {"this_property": ["Drawing of randomly displaced supercells: 2 s on 4 vCPUs (AMD EPYC).", "r²SCAN+rVV10 single point, 146 runs: from 12 s (30 atoms, 24 k-points) to 79 s (50 atoms, 48 k-points) on 16 vCPUs, summing to 70 min.", "phono3py and FourPhonon, phonon Boltzmann transport with three-phonon scattering and randomly sampled four-phonon processes, after a fit of force constants to given forces (10 atoms, 945 three-phonon q-points): 5.5 min on 16 vCPUs (AMD EPYC).", "Together these used 20 vCPU-hours."]}}